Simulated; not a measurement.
{"formula": "La4Ge3S12", "space_group": "R3c", "property": "effective masses", "method": {"name": "r²SCAN without spin–orbit coupling or phonons, as the bare bands' conductivity masses, averaged over each edge's carriers at 300 K", "program": "The DFT code and BoltzTraP2 26.3.1", "known_error": "In our tests against HSE06 with spin–orbit coupling, r²SCAN's mean masses were 8% off for the electrons of 12 semiconductors and 13% off for the holes of nine, which were mostly too light."}, "notes": ["A carrier's mass is the harmonic mean over directions.", "The distance to the next band is the least at one k-point, among the states within 0.1 eV of the edge.", "Spin–orbit coupling splits a degenerate valence top, and can make the holes' density-of-states mass lighter.", "Coordinates of k are in the reciprocal axes of the conventional cell.", "The remaining notes are on the crystal's structure and ground state.", "The gap in r²SCAN is typically 20 to 30% too narrow, by our tests."], "caution": "Some of these results are doubtful; see the notes after them.", "structure": {"cell": {"a": 19.599, "c": 8.142}, "sites": [["La", "6a", 0, 0, 0], ["La", "18b", 0.0032, 0.2311, 0.2056], ["Ge", "18b", 0.1462, 0.4667, 0.3222], ["S", "18b", 0.0633, 0.3946, 0.5182], ["S", "18b", 0.0857, 0.2011, 0.501], ["S", "18b", 0.1242, 0.0606, 0.7506], ["S", "18b", 0.1539, 0.3794, 0.1645]], "relaxed_in": "r²SCAN", "starting_structure": "a calculated one from the Materials Project"}, "values": {"electron_mass_mₑ": 3.0, "electron_masses_by_direction_mₑ": {"in the ab plane": 3.6, "along c": 2.2}, "electron_density_of_states_mass_mₑ": 5.7, "effective_density_of_conduction_states_at_300_K_per_cm3": 3.4e+20, "conduction_bottom_at": "near k = (0.7, 0.06, 0.15)", "distance_to_the_next_conduction_band_eV": 0.0, "hole_mass_mₑ": 1.8, "hole_masses_by_direction_mₑ": {"in the ab plane": 1.6, "along c": 2.5}, "hole_density_of_states_mass_mₑ": 3.1, "effective_density_of_valence_states_at_300_K_per_cm3": 1.3e+20, "valence_top_at": "Γ", "distance_to_the_next_valence_band_eV": 0.0}, "ground_state": {"method": "r²SCAN", "program": "dft", "energy_above_hull_meV_per_atom": 0, "magnetic_order": "none"}, "notes_on_the_results": {"notes": ["Two bands meet at the valence top.", "HSE06 puts the conduction bottom at zone-boundary point k = (0.5, 0.5, 0), so the electrons' masses may differ from these."]}, "run_times": {"this_property": ["r²SCAN single point with band energies, 7 runs (38 atoms, 3×3×3 k-mesh): from 13 s (bands at 1 k-point) to 15 min (bands at 320 k-points) on 16 vCPUs, summing to 26 min.", "BoltzTraP2, band interpolation and Boltzmann transport (38 atoms, 13 bands, 315 irreducible k-points): 8 s on 4 vCPUs (AMD EPYC).", "Together these used 7.1 vCPU-hours."]}}